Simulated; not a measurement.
{"formula": "Na2SO3", "space_group": "P-3", "property": "relaxed structure and ground state", "method": {"name": "revPBE+D3", "program": "dft", "in_general": "The crystal is relaxed with density functional theory in a plane-wave PAW code, using revPBE+D3, with spin. That is revPBE, a GGA functional, with the D3(BJ) correction for dispersion forces. DFT starts from a learned potential's guess (PET-MAD or PET-OMat) where that lies near the starting structure, and from the starting structure too where the guess goes far. A few collinear magnetic orders are tried wherever a moment survives, and the relaxation keeps the starting symmetry unless such an order lowers it. All this is at 0 K, for perfectly ordered crystals, without zero-point energy, spin–orbit coupling or a Hubbard U."}, "structure": {"cell": {"a": 5.489, "c": 6.029}, "sites": [["Na", "1a", 0, 0, 0], ["Na", "1b", 0, 0, 0.5], ["Na", "2d", "1/3", "2/3", 0.1628], ["S", "2d", "1/3", "2/3", 0.6594], ["O", "6g", 0.1174, 0.3811, 0.7637]], "relaxed_in": "revPBE+D3", "starting_structure": "a calculated one from the Materials Project", "before_relaxation": {"space_group": "P-3", "cell": {"a": 5.523, "c": 6.199}, "sites": [["Na", "1a", 0, 0, 0], ["Na", "1b", 0, 0, 0.5], ["Na", "2d", "1/3", "2/3", 0.1659], ["S", "2d", "1/3", "2/3", 0.6649], ["O", "6g", 0.1208, 0.3823, 0.7652]]}}, "values": {"volume_Å3_per_atom": 13.11, "density_g_per_cm3": 2.66, "formation_energy_eV_per_atom": -1.722, "band_gap_eV": 4.98, "least_direct_gap_eV": 5.26, "magnetic_order": "none"}, "notes_on_the_results": {"notes": ["Relaxed Na₂SO₃: space group P-3, 12 atoms in the primitive cell, 13.11 Å³ per atom, 2.66 g/cm³", "Neighbours: Na1 has 6 O at 2.34 Å [NaO₆ octahedron, angles 87 to 93°]. Na2 has 6 O at 2.44 Å [NaO₆ octahedron, angles 82 to 98°]. Na3 has 6 O (3 at 2.40 and 3 at 2.79 Å) and 2 S at 2.99 and 3.04 Å [3 more O at 3.19 Å]. S has 3 O at 1.55 Å and 2 Na at 2.99 and 3.04 Å. O has 1 S at 1.55 Å and 4 Na (3 at 2.34 to 2.44 and 1 at 2.79 Å). The shortest Na–Na distance is 3.01 Å.", "Formation energy: −1.722 eV per atom, from bcc Na (space group Im-3m), orthorhombic S₈ (space group Fddd) and O₂ molecules.", "Magnetism: no moments survive from a start with parallel spins.", "Band gap (revPBE+D3): 4.98 eV, indirect, from A to a point near k = (0.33, 0.33, 0.14). The least direct gap is 5.26 eV, at a point near k = (0.29, 0.29, 0.17). Here k is in the reciprocal axes of the conventional cell."]}, "run_times": {"this_calculation": ["revPBE+D3 single point, 2 runs (12 atoms): 4 s (72 k-points, spin-polarised) and 6 s (294 k-points) on 4 vCPUs (AMD EPYC).", "revPBE+D3 relaxation (12 atoms, 72 k-points, 7 steps): 10 s on 4 vCPUs (Intel Xeon).", "revPBE+D3 single point with band energies, 2 runs (12 atoms, 72 k-points): 12 s (bands at 89 k-points) and 12 s (bands at 40 k-points) on 4 vCPUs (Intel Xeon).", "s-dftd3, D3 dispersion energies at several volumes (12 atoms): 1 s on 4 vCPUs (AMD EPYC).", "Together these used 3.0 vCPU-minutes."]}}